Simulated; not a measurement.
{"formula": "YAl3N4", "space_group": "Cm", "property": "point defect", "of": {"defect": "C on N's site", "site": ["N", "2a", 0.5733, 0, 0.2668]}, "method": {"name": "HSE06 supercell at one k-point, with the atoms relaxed from where r²SCAN left them after a search in PBEsol, and corrected for its size, with r²SCAN's changes of energy in a larger supercell of 144 atoms", "program": "VASP 6.6.1, with our DFT code for the band gap and the permittivities, and pydefect 0.10.1 for the correction", "known_error": "Only two deep acceptors' levels were checked, which were 0.06 and 0.13 eV deeper than measured; those tests had no larger supercell and no relaxation in the hybrid."}, "notes": ["The remaining notes are on the crystal's structure and ground state.", "The gap in r²SCAN is typically 20 to 30% too narrow, by our tests."], "caution": "Some of these results are doubtful; see the notes after them.", "structure": {"cell": {"a": 11.845, "b": 3.27, "c": 5.734, "beta": 118.32}, "sites": [["Y", "2a", 0, 0, 0], ["Al", "2a", 0.236, 0, 0.8851], ["Al", "2a", 0.4981, 0, 0.4855], ["Al", "2a", 0.7509, 0, 0.4139], ["N", "2a", 0.0531, 0, 0.6809], ["N", "2a", 0.3038, 0, 0.2897], ["N", "2a", 0.5733, 0, 0.2668], ["N", "2a", 0.7878, 0, 0.784]], "relaxed_in": "r²SCAN", "starting_structure": "an ordered model of a disordered alloy, made by putting other elements into a structure from the Materials Project or the Crystallography Open Database and relaxing it with the learned potential PET-OMat"}, "values": {"host_band_gap_eV": 3.74, "stable_charges": null, "transition_levels": [{"charges": "+3/+2", "above_valence_band_eV": 1.34, "below_conduction_band_eV": 2.39}, {"charges": "+2/0", "above_valence_band_eV": null, "below_conduction_band_eV": null}, {"charges": "0/-1", "above_valence_band_eV": 2.12, "below_conduction_band_eV": 1.62}], "capture_of_a_carrier": {"charge_before": -1, "captures": "hole", "zero_phonon_line_eV": 2.12, "relaxation_energy_eV": 0.57, "mean_phonon_energy_meV": 70, "huang_rhys_factor": 8.2, "classical_barrier_to_nonradiative_capture_eV": 1.07, "emission_peak_if_radiative_eV": 1.55, "emission_width_at_300_K_eV": 0.5}}, "ground_state": {"method": "r²SCAN", "program": "our DFT code", "energy_above_hull_meV_per_atom": 276, "magnetic_order": "none"}, "notes_on_the_results": {"notes": ["Charges from +3 to −1 were calculated, in a supercell of 72 atoms whose images lie 9.8 Å apart. There, at one mean-value k-point, away from Γ, VASP relaxed 94 defect structures with PBEsol, and then, with r²SCAN, the best at each charge that the defect held. A relaxation stops, often at its first step in the second functional, once it is predicted to gain under 4 meV more in the first or 8 meV in the second, and that gain is counted. One that runs out of steps may have up to 50 meV left. The size correction (after Kumagai and Oba) uses a static permittivity of 9.6 to 11.5 by axis. Each of three sites of N had its own search through the charges. The numbers here are for the site N3, on which the defect costs least in r²SCAN, to within 0.05 eV, at a charge of +2. Of the four sites that N has, only three were calculated.", "VASP then relaxed the perfect cell and six of the defect's structures in HSE06, on the same lattice. The perfect cell's atoms moved by up to 0.01 Å, which gained 0.02 eV, and the defect's structures were given the same moves beforehand. The valence-band top is the perfect cell's highest level, moved by r²SCAN's step from its k-point to the true top. The gap of 3.74 eV is HSE06's by our DFT code on r²SCAN's structure, plus the 0.03 eV by which relaxing widened it at the cell's k-point.", "The study in r²SCAN has these doubts. The closed shell at a charge of +1 came out unstable beside a stable open one, from whose structure it wasn't started. So a lower form or spin of it may have been missed, and its energy and levels aren't settled. That charge may be the lowest in mid-gap, so the energy there isn't settled. The hybrid started only from its structures, so a level beside a charge of +1 isn't settled here either.", "With r²SCAN, VASP also relaxed the states that are stable or nearly so in a larger supercell, of 144 atoms whose images lie 12.4 Å apart, and corrected them likewise. That changed their energies by −0.19 eV at +3, −0.09 eV at +2, −0.04 eV at +1, 0.00 eV at 0 and −0.02 eV at −1. HSE06 wasn't run in that cell, and its energies at those charges are given the same changes. A still larger cell might move a level by up to as much again, either way.", "As the Fermi level rises through the gap, the defect's charge seems to go from +3 to +2, then 0, then −1. (+3/+2) lies 1.34 eV above the valence-band top and 2.39 eV below the conduction-band bottom. (+2/0) isn't settled, and came out 1.68 eV above the valence-band top and 2.06 eV below the conduction-band bottom. It takes more than one electron at once, but there the charge +1 lies 0.04 eV higher, so near that a negative U isn't shown. (0/−1) lies 2.12 eV above the valence-band top and 1.62 eV below the conduction-band bottom.", "Counting from the valence-band top, the study from r²SCAN's energies, in HSE06's gap of 3.71 eV on r²SCAN's structure, has (+3/+2) at 1.20 eV; (+2/0) at 1.71 eV; (0/−1) at 2.26 eV. Not all of that study's levels are settled.", "At a charge of −1, it has 2 Al at 1.89 Å and 2 Y at 2.12 Å, where N had 2 Al at 1.86 Å and 2 Y at 2.12 Å. At a charge of 0, with one unpaired electron and 72% of the atoms' spin on one C and one Y, it has 2 Al at 1.94 Å and 2 Y at 2.17 Å, where N had 2 Al at 1.86 Å and 2 Y at 2.12 Å. At a charge of +2, with one unpaired electron and 57% of the atoms' spin on one C, it has 1 N at 1.46 Å and 2 Al at 1.97 to 2.04 Å, where N had 2 Al at 1.86 Å and 2 Y at 2.12 Å, and lies 0.8 Å off the site. At a charge of +3, it has 1 N at 1.19 Å, where N had 2 Al at 1.86 Å and 2 Y at 2.12 Å, and lies 2.4 Å off the site, and one Al atom has moved 1.0 Å off its site.", "The defect's own relaxation in HSE06 gained 0.07 eV at +3, 0.01 eV at +2, 0.01 eV at +1, 0.01 eV at 0 and 0.01 eV at −1.", "At a charge of −1 the defect can capture a hole from the valence-band top, which frees 2.12 eV. The atoms then move, by 1.6 amu^½ Å in mass-weighted distance, and give 0.57 eV to phonons, so the emission peaks at 1.55 eV. Of that relaxation, 0.21 eV is the correction for the cell's size, mostly for the ions' polarisation beyond it. The motion and its forces are only those within the cell. By the forces that set off that motion, the phonons' mean energy is 70 meV, and so the Huang–Rhys factor is 8.2. That makes the band 0.47 eV wide at half its height in the cold, and 0.50 eV at 300 K. The two states' parabolas cross 1.1 eV up, which is the classical barrier to capture without light. Any error in HSE06's gap passes into these energies. Stiff modes rule the phonons' mean energy, so the Huang–Rhys factor is a lower bound. In our one test, HSE06 put the emission of C in GaN 0.6 eV too low.", "The levels on the other sites are only for information, and are from r²SCAN's energies in the first supercell, counted from HSE06's valence-band top. On N2 it costs 1.23 eV less in mid-gap, and has (+3/+2) at 0.98 eV; (+2/0) at 1.15 eV; (0/−1) at 1.28 eV. On N1 it costs 0.66 eV less in mid-gap, and has (+3/+1) at 0.78 eV; (+1/0) at 0.89 eV; (0/−1) at 2.18 eV.", "At a charge of +3 it has moved so far that it is really an interstitial beside a vacancy. Only the nearest neighbours are listed, so longer bonds may be left out. An element's sites are numbered in the order in which the structure lists them.", "HSE06 often makes so wide a gap too narrow, by a few tenths of an eV or, in the widest, by over 2 eV, so levels may lie further from one edge or both than is given, and one just inside the true gap may be missed."]}, "run_times": {"this_property": ["Our DFT code, r²SCAN single point (8 atoms, 96 k-points): 4 s on 4 vCPUs (AMD EPYC).", "Our DFT code, HSE06 single point with band energies (8 atoms, 108 k-points, bands at 3 k-points): 39 s on 16 vCPUs (AMD EPYC).", "Our DFT code, r²SCAN single point with band energies (8 atoms, 225 k-points, bands at 4 k-points): 8 s on 4 vCPUs (AMD EPYC).", "Our DFT code, r²SCAN DFPT Γ-point phonons, permittivity and Born charges with their ground state (8 atoms, 96 k-points, further k-points of its own for the field's response): 10 s on 16 vCPUs (AMD EPYC).", "pydefect, finite-size charge corrections, 122 runs: 2 to 6 s each on 4 vCPUs, summing to 4.8 min.", "Its runs, timed or not, include those on the perfect crystal, and the semilocal search for the defect's structures."]}}